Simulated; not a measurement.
{"formula": "Pt2Te3", "space_group": "R-3m", "property": "band gap", "method": {"name": "HSE06, without phonons or spin–orbit coupling, but for the values that name the coupling", "program": "dft", "known_error": "In our tests HSE06 closed several narrow gaps, of up to 0.3 eV, and an optical one of 0.75 eV. A zero can also be false where the real crystal has a lower symmetry."}, "notes": ["The calculation keeps the crystal's symmetry, so it could miss a gap that needs orbitals or charges to order, or atoms to pair."], "values": {"band_gap_eV": 0.0, "band_gap_with_spin_orbit_eV": 0.0}, "structure": {"cell": {"a": 4.012, "c": 51.646}, "sites": [["Pt", "6c", 0, 0, 0.0514], ["Pt", "6c", 0, 0, 0.1526], ["Te", "6c", 0, 0, 0.255], ["Te", "6c", 0, 0, 0.3585], ["Te", "6c", 0, 0, 0.4625]], "relaxed_in": "r²SCAN+rVV10", "starting_structure": "a calculated one from the Materials Project"}, "ground_state": {"method": "r²SCAN+rVV10", "program": "dft", "energy_above_hull_meV_per_atom": 0, "band_gap_eV": 0.0, "band_gap_with_spin_orbit_eV": 0.0, "magnetic_order": "none"}, "notes_on_the_results": {"notes": ["When HSE06 is made self-consistent with spin–orbit coupling, there is still no gap.", "The remaining notes are on the crystal's structure and ground state.", "The crystal's relaxation began in space group C2/m with 10 atoms in the primitive cell, and ended within 0.03 Å of the higher symmetry of space group R-3m."]}, "run_times": {"this_property": ["HSE06 single point with band energies (10 atoms, 98 k-points, bands at 7 k-points): 3.4 min on 16 vCPUs (AMD EPYC).", "HSE06 single point (10 atoms, 98 k-points): 2.3 min on 16 vCPUs (AMD EPYC).", "r²SCAN+SOC single point with band energies (10 atoms, 128 k-points, with a search for the band edges): 11 min on 16 vCPUs (AMD EPYC).", "HSE06+SOC single point with band energies (10 atoms, 98 k-points, bands at 4 k-points): 18 min on 32 vCPUs (AMD EPYC).", "r²SCAN single point (10 atoms, 48 k-points): 6 s on 4 vCPUs (AMD EPYC).", "r²SCAN single point (10 atoms, 384 k-points): 13 s on 16 vCPUs (AMD EPYC).", "r²SCAN single point with band energies (10 atoms, 200 k-points, bands at 282 k-points): 27 s on 16 vCPUs (AMD EPYC).", "Together these used 14 vCPU-hours."]}}